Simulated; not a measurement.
{"formula": "TiFeGe", "space_group": "I4/mmm", "property": "electric field gradients and quadrupole couplings", "method": {"name": "r²SCAN", "program": "dft", "known_error": "In our tests on 74 crystals, none a known magnet or with a U, 83 quadrupole couplings lay typically 10% from the measured ones, but small ones can be far off, and in four salts with nearly degenerate d orbitals Fe's Mössbauer splittings were mostly 1.6 to 3 times too large."}, "notes": ["The gradients are for atoms at rest. Vzz is the tensor's principal value of largest size. A coupling is the size of eQVzz/h, for the isotope's tabulated quadrupole moment Q (Stone, IAEA, INDC(NDS)-0833, 2021).", "The gradients are those of the magnetic state, whose order, uneven filling of the orbitals or slight distortion can give a site a gradient or an asymmetry that the structure's symmetry forbids. Where it makes a site's atoms differ, the largest is given. An NQR line leaves out the hyperfine field of that order, which would split it.", "The remaining notes are on the crystal's structure and ground state.", "r²SCAN puts the magnetic metals Cr, Fe and Co too low in energy beside many of their compounds, so one that has been made can seem unstable, most of all where that element is among its competing phases.", "r²SCAN can give a metal moments that are too large, or that the real one lacks, and can choose the wrong order."], "caution": "Some of these results are doubtful; see the notes after them.", "structure": {"cell": {"a": 3.605, "c": 13.404}, "sites": [["Ti", "4e", 0, 0, 0.1712], ["Fe", "4c", 0, 0.5, 0], ["Ge", "4e", 0, 0, 0.3664]], "relaxed_in": "r²SCAN", "starting_structure": "a calculated one from the Alexandria database"}, "values": {"sites": {"Ti": {"Vzz_1e21_V_per_m2": -1.46, "asymmetry": 0.0, "Vzz_axis": "along c (towards a neighbouring Ge)", "isotope": "49Ti", "quadrupole_coupling_size_MHz": 8.69, "highest_NQR_line_MHz": 1.86}, "Fe": {"Vzz_1e21_V_per_m2": -2.63, "asymmetry": 0.47}, "Ge": {"Vzz_1e21_V_per_m2": 1.17, "asymmetry": 0.0, "isotope": "73Ge", "quadrupole_coupling_size_MHz": 5.53, "highest_NQR_line_MHz": 0.921}}}, "ground_state": {"method": "r²SCAN", "program": "dft", "energy_above_hull_meV_per_atom": 11, "magnetic_order": "ferromagnetic"}, "notes_on_the_results": {"notes": ["At Fe and Ge, a coarser mesh of k-points may change the gradient by up to a quarter, or by 0.04 × 10²¹ V/m² where it is small.", "The remaining notes are on the crystal's structure and ground state.", "The crystal lies 11 meV per atom above another structure of this formula, one from our own calculations in space group Pnma."]}, "run_times": {"this_property": ["r²SCAN single point with electric field gradients, 2 runs (6 atoms, spin-polarised): 38 s (2,352 k-points) and 90 s (4,608 k-points) on 16 vCPUs (Intel Xeon)."]}}